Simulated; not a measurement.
{"formula": "Ca3CrN4", "space_group": "Pnma", "property": "Bader charges", "method": {"name": "r²SCAN, with Bader's analysis of the density", "program": "our DFT code", "known_error": "In our tests on over 100 crystals, our DFT code's and VASP's mean charges of an element differed by 0.01 e in the median, and by about 0.3 e at most, in perchlorates, where our DFT code's match a calculation with all the electrons."}, "notes": ["Sites are numbered by element in the order of the structure's list, and are given only where an element's atoms differ by 0.05 e or more.", "A Bader charge is not an oxidation state: in a salt it's usually smaller, and in an alloy it also counts how the atoms share the space.", "Our own script averages the atoms' charges, and gives any maximum of the density on a bond between two like atoms of a non-metal or metalloid to those atoms.", "The remaining notes are on the crystal's structure and ground state.", "The gap in r²SCAN is typically 20 to 30% too narrow, by our tests."], "structure": {"cell": {"a": 7.024, "b": 8.342, "c": 7.388}, "sites": [["Ca", "4c", 0.1451, 0.25, 0.0559], ["Ca", "8d", 0.0583, 0.5442, 0.28], ["Cr", "4c", 0.2127, 0.25, 0.5089], ["N", "4c", 0.1925, 0.25, 0.7454], ["N", "4c", 0.4879, 0.25, 0.0826], ["N", "8d", 0.1686, 0.5773, 0.9488]], "relaxed_in": "r²SCAN", "starting_structure": "a calculated one from the Alexandria database"}, "values": {"mean_charges_e": {"Ca": 1.48, "Cr": 1.72, "N": -1.54}, "charges_of_unlike_sites_e": {"N1": -1.59, "N2": -1.54, "N3": -1.51}, "mean_basin_volumes_Å3": {"Ca": 12.3, "Cr": 7.5, "N": 16.0}}, "ground_state": {"method": "r²SCAN", "program": "our DFT code", "energy_above_hull_meV_per_atom": 61, "magnetic_order": "none"}, "notes_on_the_results": {"notes": ["The remaining notes are on the crystal's structure and ground state.", "The crystal lies 61 meV per atom above another structure of this formula, one built by analogy with a form of Sr₃CrN₄, in space group Pbca."]}, "run_times": {"this_property": ["Our DFT code, r²SCAN single point with Bader charges (32 atoms, 96 k-points): 17 s on 16 vCPUs (AMD EPYC)."]}}